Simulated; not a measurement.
{"formula": "YSb", "space_group": "Fm-3m", "property": "relaxed structure and ground state", "method": {"name": "vdW-DF-cx", "program": "VASP 6.6.1", "in_general": "The crystal is relaxed with density functional theory in VASP, a plane-wave PAW code, using vdW-DF-cx, a nonlocal van der Waals functional, with spin. DFT starts from a learned potential's guess (PET-MAD or PET-OMat) where that lies near the starting structure, and from the starting structure too where the guess goes far. A few collinear magnetic orders are tried wherever a moment survives, and the relaxation keeps the starting symmetry unless such an order lowers it. All this is at 0 K, for perfectly ordered crystals, without zero-point energy, spin–orbit coupling or a Hubbard U. VASP gives the energies, forces and stresses, and our own optimiser moves the atoms and the cell, with the stress corrected for the finite cutoff."}, "structure": {"cell": {"a": 6.134}, "sites": [["Y", "4a", 0, 0, 0], ["Sb", "4b", 0.5, 0.5, 0.5]], "relaxed_in": "vdW-DF-cx", "starting_structure": "a measured one from the Crystallography Open Database", "before_relaxation": {"space_group": "Fm-3m", "cell": {"a": 6.164}, "sites": [["Y", "4a", 0, 0, 0], ["Sb", "4b", 0.5, 0.5, 0.5]]}}, "values": {"volume_Å3_per_atom": 28.85, "density_g_per_cm3": 6.06, "formation_energy_eV_per_atom": -1.234, "band_gap_eV": 0.0, "magnetic_order": "none"}, "measured": ["Measured at an unlisted temperature: a = 6.164 Å (Schmidt and McMasters, Journal of the Less-Common Metals 21, 415, 1970; COD 1539216). The relaxed volume is 1.4% smaller."], "notes_on_the_results": {"notes": ["Relaxed YSb: space group Fm-3m, 2 atoms in the primitive cell, 28.85 Å³ per atom, 6.06 g/cm³", "Neighbours: Y has 6 Sb at 3.07 Å [octahedron]. Sb has 6 Y at 3.07 Å [octahedron].", "Formation energy: −1.234 eV per atom, from hcp Y (space group P6_3/mmc) and rhombohedral Sb (space group R-3m).", "Magnetism: no moments. No lower state came from starting with parallel spins.", "Band gap (vdW-DF-cx): none, so it is a metal. Its electrons could fill whole bands, but these overlap the next by at least 1.22 eV. The density of states at the Fermi level, averaged over about 0.1 eV, is 0.14 per eV per atom."]}, "run_times": {"this_calculation": ["VASP, vdW-DF-cx single point, 3 runs (2 atoms, light settings): from 15 s (9×9×9 k-mesh) to 25 s (9×9×9 k-mesh, spin-polarised) on 16 vCPUs (AMD EPYC), summing to 60 s.", "The learned potential PET-OMat, finite-difference Hessian to precondition DFT's relaxation, 2 runs (2 atoms): 8 to 10 s each on 4 vCPUs (AMD EPYC).", "VASP, vdW-DF-cx relaxation, 2 runs (2 atoms, 3 steps): 48 s (9×9×9 k-mesh) and 76 s (12×12×12 k-mesh) on 16 vCPUs (AMD EPYC).", "VASP, vdW-DF-cx single point with band energies (2 atoms, 9×9×9 k-mesh, bands at 72 k-points): 32 s on 16 vCPUs (AMD EPYC).", "Together these used 59 vCPU-minutes."]}}